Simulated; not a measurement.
{"formula": "Rb2Li14Pb3O14", "space_group": "Immm", "property": "point defect", "of": {"defect": "N on O's site", "site": ["O", "8l", 0, 0.187, 0.3728]}, "method": {"name": "HSE06 supercell at one k-point, with the atoms held where r²SCAN left them after a search in PBEsol, and corrected for its size", "program": "VASP 6.6.1, with our DFT code for the band gap and the permittivities, and pydefect 0.10.1 for the correction"}, "notes": ["In such a compound of Pb, HSE06's gap may be too wide as well as too narrow, and the levels' depths err with it.", "The remaining notes are on the crystal's structure and ground state.", "The gap in r²SCAN is typically 20 to 30% too narrow, by our tests."], "caution": "Some of these results are doubtful; see the notes after them.", "structure": {"cell": {"a": 7.27, "b": 7.958, "c": 12.837}, "sites": [["Rb", "4e", 0.2671, 0, 0], ["Li", "4g", 0, 0.3421, 0], ["Li", "8l", 0, 0.3547, 0.2688], ["Li", "16o", 0.2273, 0.344, 0.1345], ["Pb", "2c", 0.5, 0.5, 0], ["Pb", "4i", 0, 0, 0.228], ["O", "4f", 0.2048, 0.5, 0], ["O", "8l", 0, 0.187, 0.3728], ["O", "8l", 0, 0.2184, 0.1289], ["O", "8m", 0.2915, 0, 0.2497]], "relaxed_in": "r²SCAN", "starting_structure": "a calculated one from the Materials Project"}, "values": {"host_band_gap_eV": 3.42, "stable_charges": [3, 2, 0, -1], "transition_levels": [{"charges": "+3/+2", "above_valence_band_eV": 0.97, "below_conduction_band_eV": 2.46}, {"charges": "+2/0", "above_valence_band_eV": 1.21, "below_conduction_band_eV": 2.22}, {"charges": "0/-1", "above_valence_band_eV": 1.96, "below_conduction_band_eV": 1.47}]}, "ground_state": {"method": "r²SCAN", "program": "our DFT code", "energy_above_hull_meV_per_atom": 0, "magnetic_order": "none"}, "notes_on_the_results": {"notes": ["Charges from +3 to −1 were calculated, in a supercell of 132 atoms whose images lie 10.8 Å apart. There, at one mean-value k-point, away from Γ, VASP relaxed 21 defect structures with PBEsol, and then, with r²SCAN, the best at each charge that the defect held. A relaxation stops, often at its first step in the second functional, once it is predicted to gain under 4 meV more in the first or 8 meV in the second, and that gain is counted. One that runs out of steps may have up to 50 meV left. The size correction (after Kumagai and Oba) uses a static permittivity of 8.5 to 14.4 by axis. Of three sites it is on the one that is lowest at a charge of −1, by 0.32 and 0.56 eV in PBEsol. Its other charges were started only there, and on another site its levels may differ. Of the four sites that O has, only three were calculated.", "VASP then ran HSE06 on five of the defect's structures and on the perfect cell, with the atoms held. Those are the states that were stable in r²SCAN or might become so, and the hybrid hasn't tested any other charge. The valence-band top is the perfect cell's highest level, moved by r²SCAN's step from its k-point to the true top, and the gap of 3.4 eV is HSE06's by our DFT code. These values leave out spin–orbit coupling, which widens the ground state's gap by 0.02 eV.", "As the Fermi level rises through the gap, the defect's charge goes from +3 to +2, then 0, then −1. (+3/+2) lies 0.97 eV above the valence-band top and 2.46 eV below the conduction-band bottom. (+2/0) lies 1.21 eV above the valence-band top and 2.22 eV below the conduction-band bottom. It takes more than one electron at once (negative U), and there the charge +1 lies 0.13 eV higher. (0/−1) lies 1.96 eV above the valence-band top and 1.47 eV below the conduction-band bottom.", "Counting from the valence-band top, the study from r²SCAN's energies, in the same gap, has (+3/+2) at 0.77 eV; (+2/0) at 1.07 eV; (0/−1) at 1.92 eV.", "At a charge of −1, it has 3 Li at 1.92 to 2.05 Å and 2 Pb at 2.16 to 2.29 Å, where O had 3 Li at 1.89 to 2.00 Å and 2 Pb at 2.21 to 2.38 Å. At a charge of 0, with one unpaired electron and 77% of the atoms' spin on one N, it has 3 Li at 1.97 to 2.17 Å and 2 Pb at 2.22 to 2.42 Å, where O had 3 Li at 1.89 to 2.00 Å and 2 Pb at 2.21 to 2.38 Å. At a charge of +2, with one unpaired electron and 68% of the atoms' spin on one N and one O, it has 1 O at 1.27 Å and 1 Pb at 2.32 Å, where O had 3 Li at 1.89 to 2.00 Å and 2 Pb at 2.21 to 2.38 Å (of which 3 Li are now 3.36 to 4.74 Å away and 1 Pb is now 2.61 Å away), and lies 3.0 Å off the site, and one O atom has moved 1.1 Å away from the defect's site. At a charge of +3, with two unpaired electrons and 80% of the atoms' spin on one N and one O, it has 1 O at 1.24 Å, where O had 3 Li at 1.89 to 2.00 Å and 2 Pb at 2.21 to 2.38 Å (of which 3 Li are now 3.52 to 4.78 Å away and 2 Pb are now 2.44 to 2.66 Å away), and lies 3.0 Å off the site, and one O atom has moved 1.1 Å away from the defect's site.", "At a charge of +3, HSE06 leaves a force of 0.8 eV/Å, net of any in the perfect cell, on an atom, so that state might gain up to some tenths of an eV by relaxing.", "Each charge's spin was chosen at a k-point that splits degenerate levels, and in PBEsol unless another came close there, so a higher one may be the true one. At a charge of +2 and +3 it has moved so far that it is really an interstitial beside a vacancy. Only the nearest neighbours are listed, so longer bonds may be left out."], "on_the_method": {"known_error": "Only two deep acceptors' levels were checked, which were 0.06 and 0.13 eV deeper than measured."}}, "run_times": {"this_property": ["Our DFT code, r²SCAN single point (33 atoms, 32 k-points): 19 s on 4 vCPUs (AMD EPYC).", "Our DFT code, HSE06 single point with band energies (33 atoms, 32 k-points, bands at 2 k-points): 2.3 min on 16 vCPUs (AMD EPYC).", "Our DFT code, r²SCAN single point with band energies (33 atoms, 4×4×4 k-mesh, bands at 4 k-points): 7 s on 16 vCPUs (AMD EPYC).", "Our DFT code, r²SCAN DFPT Γ-point phonons, permittivity and Born charges with their ground state (33 atoms, 48 k-points, further k-points of its own for the field's response): 89 s on 16 vCPUs (AMD EPYC).", "pydefect, finite-size charge corrections, 27 runs: 2 to 3 s each on 4 vCPUs (AMD EPYC), summing to 66 s.", "Its runs, timed or not, include those on the perfect crystal, and the semilocal search for the defect's structures."]}}